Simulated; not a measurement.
{"material": "monolayer GaTe on Pt₃Sn(111)", "family": "contacts to monolayer semiconductors", "design": {"channel": "GaTe", "contact": "Pt3Sn", "face": null}, "system": "monolayer GaTe on Pt₃Sn(111)", "channel": "GaTe", "contact": "Pt₃Sn", "contact_structure": "L1₂", "contact_face": "(111)", "method": "One unstrained sheet on a slab of the contact, relaxed in r²SCAN+rVV10 by our DFT code, with 0.1 eV of Gaussian smearing, from a structure that the learned potential PET-MAD had chosen and relaxed. The free sheet's HSE06 band edges, with spin–orbit shifts from r²SCAN in VASP, are placed by the electrostatic potential at the sheet's innermost atoms. The values are the cells' weighted mean.", "check_against_measurements": {"summary": "Against published spectra of 18 monolayers on clean conductors (such as those of Bruix et al.), hole barriers were 0.20 eV off (root mean square, and 0.64 at worst), and the change from one channel to another 0.13 eV off, while three monolayer transistors' electron barriers (Xing et al. and Liu et al.) were 0.16 to 0.63 eV under the calculated ones. The change from one contact to another is much less sure: in those spectra it was 0.23 eV off, no better than predicting no change (0.20), and in devices, mostly of thicker flakes that were calculated as one sheet, it was 0.34 eV off against 0.42, a gain that rests on one laboratory's series, with only 5 of 14 large calculated changes measured at half their size or more. One more measured contact gave no result, as its relaxation didn't settle. A later comparison, with one spectrum each of MoSSe, WSSe, PtTe₂, phosphorene, arsenene and PbI₂ (such as that of Sakano et al.), was worse: their hole barriers were 0.38 eV off (0.73 for phosphorene), and a change of channel 0.41 eV, against 0.73 for predicting none. Beyond those, only the dichalcogenides of Mo and W, PtSe₂, InSe and GaSe were compared. The other properties, the metallic compounds and most of the other contacts weren't.", "properties": {"electron barrier": {"bar": "missed, with an error of 0.23 eV in a change of contact in spectra, against 0.20 for predicting no change, though it met the bar in devices and, over all the spectra, for a change of channel", "least_change_taken_as_resolved": "0.45 eV"}, "hole barrier": {"bar": "missed, with an error of 0.23 eV in a change of contact in spectra, against 0.20 for predicting no change, though it met the bar in devices and, over all the spectra, for a change of channel", "least_change_taken_as_resolved": "0.45 eV"}}, "failed": {"a barrier's change between two contacts, against spectra": "an error in a change of 0.23 eV, against a bar of 0.40 and 0.20 for predicting no change, though it beat that against devices"}}, "limits": "This is an ideal, clean and static contact to an undoped sheet, unlike a metal that is evaporated straight onto one. The free sheet's edges are moved rigidly, which leaves out the contact's screening of the gap and the mixing of their states. Barriers read from transistors can be far lower. Only pure Fe, Co and Ni have spin, and no charge density wave is looked for, though a contact's free top layer can relax into one. The sheet can shift one thin slab's work function by up to about 0.3 eV.", "caution": "Some of these results are doubtful; see the notes after them.", "definitions": "The electron barrier is the sheet's conduction edge less the Fermi level, and the hole barrier the Fermi level less its valence edge. The spacing is between the two facing planes of atoms. The work of separation parts the two without letting either relax.", "free_sheet": {"structure": "GaSe type", "lattice_A": [4.064, 4.064], "ionisation_energy_eV": 5.626, "electron_affinity_eV": 3.504}, "values": {"electron_barrier_eV": 0.767, "hole_barrier_eV": 1.356, "work_function_of_slab_underside_eV": 5.178, "vacuum_level_change_on_adding_sheet_eV": -0.906, "rigid_work_of_separation_J_per_m2": 0.914, "spacing_between_outer_planes_A": 2.717}, "cells": [{"contact_thickness": "4 planes", "contact_strains": [-0.0233, -0.0233], "area_A2": 185.93, "weight": 0.5, "values": {"electron_barrier_eV": 0.786, "hole_barrier_eV": 1.336, "work_function_of_slab_underside_eV": 5.207, "vacuum_level_change_on_adding_sheet_eV": -0.915, "rigid_work_of_separation_J_per_m2": 0.919, "spacing_between_outer_planes_A": 2.713}, "largest_force_eV_per_A": 0.037, "structure_from_learned_potential": {"cell_A": [[-4.064, 14.078, 0.0], [-10.16, -10.558, 0.0], [0.0, 0.0, 29.391]], "symbols": ["Ga", "Ga", "Te", "Te", "Ga", "Ga", "Te", "Te", "Ga", "Ga", "Te", "Te", "Ga", "Ga", "Te", "Te", "Ga", "Ga", "Te", "Te", "Ga", "Ga", "Te", "Te", "Ga", "Ga", "Te", "Te", "Ga", "Ga", "Te", "Te", "Ga", "Ga", "Te", "Te", "Ga", "Ga", "Te", "Te", "Ga", "Ga", "Te", "Te", "Ga", "Ga", "Te", "Te", "Ga", "Ga", "Te", "Te", "Pt", "Pt", "Pt", "Pt", "Pt", "Pt", "Pt", "Pt", "Pt", "Pt", "Pt", "Pt", "Pt", "Pt", "Pt", "Pt", "Pt", "Pt", "Pt", "Pt", "Pt", "Sn", "Sn", "Sn", "Sn", "Sn", "Sn", "Sn", "Pt", "Pt", "Pt", "Pt", "Pt", "Pt", "Pt", "Pt", "Pt", "Pt", "Pt", "Pt", "Pt", "Pt", "Pt", "Pt", "Pt", "Pt", "Pt", "Pt", "Pt", "Sn", "Sn", "Sn", "Sn", "Sn", "Sn", "Sn", "Pt", "Pt", "Pt", "Pt", "Pt", "Pt", "Pt", "Pt", "Pt", "Pt", "Pt", "Pt", "Pt", "Pt", "Pt", "Pt", "Pt", "Pt", "Pt", "Pt", "Pt", "Sn", "Sn", "Sn", "Sn", "Sn", "Sn", "Sn", "Pt", "Pt", "Pt", "Pt", "Pt", "Pt", "Pt", "Pt", "Pt", "Pt", "Pt", "Pt", "Pt", "Pt", "Pt", "Pt", "Pt", "Pt", "Pt", "Pt", "Pt", "Sn", "Sn", "Sn", "Sn", "Sn", "Sn", "Sn"], "positions_A": [[-13.238, 1.697, 20.95], [-13.226, 1.676, 18.504], [-13.207, 4.01, 22.302], [-13.424, 4.026, 17.24], [-15.293, 5.195, 21.179], [-15.29, 5.155, 18.775], [-15.238, 7.574, 22.385], [-15.329, 7.482, 17.51], [-17.3, 8.754, 21.173], [-17.273, 8.759, 18.767], [-17.317, 11.148, 22.307], [-17.235, 10.932, 17.222], [-11.266, 5.219, 20.898], [-11.295, 5.205, 18.432], [-11.173, 7.551, 22.2], [-11.296, 7.544, 17.057], [-13.238, 8.723, 21.007], [-13.215, 8.688, 18.582], [-13.25, 11.111, 22.182], [-13.273, 11.044, 17.282], [-15.31, 12.28, 20.942], [-15.316, 12.288, 18.499], [-15.29, 14.603, 22.25], [-15.289, 14.597, 17.093], [-9.207, 8.744, 20.812], [-9.214, 8.742, 18.334], [-9.252, 11.037, 22.209], [-9.169, 11.156, 17.072], [-11.214, 12.296, 20.897], [-11.194, 12.332, 18.431], [-11.292, 14.575, 22.313], [-11.144, 14.763, 17.232], [-13.27, 15.759, 20.947], [-13.285, 15.746, 18.5], [-13.302, 18.117, 22.208], [-13.205, 18.131, 17.276], [-5.107, 8.714, 20.903], [-5.081, 8.678, 18.435], [-5.109, 11.057, 22.213], [-5.162, 11.115, 17.266], [-7.188, 12.227, 21.035], [-7.216, 12.206, 18.613], [-7.184, 14.55, 22.387], [-7.206, 14.638, 17.553], [-9.223, 15.785, 21.188], [-9.246, 15.795, 18.785], [-9.224, 18.165, 22.391], [-9.145, 18.128, 17.56], [-11.239, 19.327, 21.054], [-11.241, 19.349, 18.637], [-11.251, 21.718, 22.204], [-11.192, 21.572, 17.12], [0.056, 0.052, 14.561], [-3.182, 4.507, 14.411], [-5.42, -0.507, 14.418], [-7.772, -5.526, 14.534], [-6.336, 9.037, 14.456], [-8.664, 4.033, 14.588], [-11.015, -1.007, 14.419], [-5.269, 11.582, 14.579], [-4.348, 2.026, 14.418], [-6.694, -2.975, 14.475], [-9.044, -7.976, 14.421], [-7.587, 6.58, 14.562], [-9.877, 1.522, 14.406], [-2.11, 7.057, 14.54], [-12.638, 1.24, 14.416], [-1.611, 2.261, 14.422], [-3.943, -2.834, 14.543], [-10.334, 6.233, 14.476], [-4.832, 6.703, 14.422], [-7.096, 1.666, 14.549], [-9.435, -3.315, 14.593], [-2.715, -0.249, 14.408], [-5.969, 4.231, 14.409], [-8.284, -0.782, 14.329], [-10.612, -5.748, 14.39], [-5.076, -5.288, 14.267], [-11.45, 3.766, 14.329], [-3.64, 9.313, 14.328], [-11.321, 2.179, 12.046], [-10.45, -7.374, 12.046], [-2.612, -1.844, 12.046], [-8.998, 7.206, 12.046], [-3.483, 7.709, 12.046], [-5.806, 2.681, 12.046], [-8.128, -2.346, 12.046], [-12.482, -0.335, 12.046], [-1.451, 0.67, 12.046], [-7.837, 9.72, 12.046], [-10.16, 4.692, 12.046], [-4.644, 5.195, 12.046], [-6.967, 0.168, 12.046], [-9.289, -4.86, 12.046], [-9.724, -0.084, 12.046], [-12.917, 4.441, 12.046], [-5.08, 9.972, 12.046], [-7.402, 4.944, 12.046], [-1.887, 5.447, 12.046], [-4.209, 0.419, 12.046], [-6.531, -4.609, 12.046], [-3.919, 12.486, 12.142], [-3.048, 2.933, 12.142], [-5.37, -2.095, 12.142], [-7.692, -7.123, 12.142], [-6.241, 7.458, 12.142], [-8.563, 2.43, 12.142], [-10.885, -2.598, 12.142], [-8.418, 0.838, 9.714], [-11.611, 5.363, 9.714], [-3.774, 10.893, 9.714], [-6.096, 5.866, 9.714], [-10.74, -4.19, 9.714], [-2.903, 1.341, 9.714], [-5.225, -3.687, 9.714], [-9.579, -1.676, 9.714], [-12.772, 2.849, 9.714], [-4.935, 8.38, 9.714], [-7.257, 3.352, 9.714], [-1.742, 3.855, 9.714], [-4.064, -1.173, 9.714], [-6.386, -6.201, 9.714], [-6.822, -1.424, 9.714], [-10.014, 3.1, 9.714], [-12.337, -1.927, 9.714], [-4.499, 3.603, 9.714], [-9.144, -6.452, 9.714], [-1.306, -0.922, 9.714], [-7.692, 8.128, 9.714], [-11.176, 0.587, 9.658], [-10.305, -8.966, 9.658], [-6.531, 10.642, 9.658], [-8.853, 5.614, 9.658], [-3.338, 6.117, 9.658], [-5.66, 1.089, 9.658], [-7.983, -3.938, 9.658], [-5.515, -0.503, 7.398], [-8.708, 4.022, 7.398], [-11.03, -1.006, 7.398], [-3.193, 4.525, 7.398], [-7.837, -5.53, 7.398], [0.0, 0.0, 7.398], [-6.386, 9.05, 7.398], [-6.676, -3.017, 7.398], [-9.869, 1.508, 7.398], [-2.032, 7.039, 7.398], [-4.354, 2.011, 7.398], [-8.998, -8.044, 7.398], [-5.225, 11.564, 7.398], [-7.547, 6.536, 7.398], [-3.919, -2.765, 7.398], [-7.112, 1.76, 7.398], [-9.434, -3.268, 7.398], [-1.596, 2.262, 7.398], [-10.305, 6.285, 7.398], [-12.627, 1.257, 7.398], [-4.79, 6.787, 7.398], [-8.273, -0.754, 7.0], [-11.466, 3.771, 7.0], [-3.628, 9.301, 7.0], [-5.951, 4.274, 7.0], [-10.595, -5.782, 7.0], [-2.758, -0.251, 7.0], [-5.08, -5.279, 7.0]]}, "structure_after_dft": {"cell_A": [[-4.064, 14.078, 0.0], [-10.16, -10.558, 0.0], [0.0, 0.0, 29.391]], "symbols": ["Ga", "Ga", "Te", "Te", "Ga", "Ga", "Te", "Te", "Ga", "Ga", "Te", "Te", "Ga", "Ga", "Te", "Te", "Ga", "Ga", "Te", "Te", "Ga", "Ga", "Te", "Te", "Ga", "Ga", "Te", "Te", "Ga", "Ga", "Te", "Te", "Ga", "Ga", "Te", "Te", "Ga", "Ga", "Te", "Te", "Ga", "Ga", "Te", "Te", "Ga", "Ga", "Te", "Te", "Ga", "Ga", "Te", "Te", "Pt", "Pt", "Pt", "Pt", "Pt", "Pt", "Pt", "Pt", "Pt", "Pt", "Pt", "Pt", "Pt", "Pt", "Pt", "Pt", "Pt", "Pt", "Pt", "Pt", "Pt", "Sn", "Sn", "Sn", "Sn", "Sn", "Sn", "Sn", "Pt", "Pt", "Pt", "Pt", "Pt", "Pt", "Pt", "Pt", "Pt", "Pt", "Pt", "Pt", "Pt", "Pt", "Pt", "Pt", "Pt", "Pt", "Pt", "Pt", "Pt", "Sn", "Sn", "Sn", "Sn", "Sn", "Sn", "Sn", "Pt", "Pt", "Pt", "Pt", "Pt", "Pt", "Pt", "Pt", "Pt", "Pt", "Pt", "Pt", "Pt", "Pt", "Pt", "Pt", "Pt", "Pt", "Pt", "Pt", "Pt", "Sn", "Sn", "Sn", "Sn", "Sn", "Sn", "Sn", "Pt", "Pt", "Pt", "Pt", "Pt", "Pt", "Pt", "Pt", "Pt", "Pt", "Pt", "Pt", "Pt", "Pt", "Pt", "Pt", "Pt", "Pt", "Pt", "Pt", "Pt", "Sn", "Sn", "Sn", "Sn", "Sn", "Sn", "Sn"], "positions_A": [[-13.255, 1.707, 20.877], [-13.227, 1.699, 18.421], [-13.194, 3.998, 22.264], [-13.434, 4.068, 17.193], [-15.286, 5.196, 21.179], [-15.276, 5.171, 18.767], [-15.223, 7.579, 22.354], [-15.31, 7.506, 17.518], [-17.296, 8.759, 21.172], [-17.268, 8.777, 18.758], [-17.306, 11.165, 22.265], [-17.249, 10.918, 17.171], [-11.249, 5.209, 20.88], [-11.296, 5.192, 18.414], [-11.126, 7.552, 22.132], [-11.286, 7.467, 16.935], [-13.207, 8.717, 20.985], [-13.162, 8.659, 18.552], [-13.258, 11.106, 22.149], [-13.24, 11.018, 17.244], [-15.298, 12.26, 20.87], [-15.307, 12.286, 18.412], [-15.289, 14.605, 22.136], [-15.282, 14.613, 17.011], [-9.197, 8.745, 20.696], [-9.202, 8.748, 18.172], [-9.261, 11.008, 22.139], [-9.238, 11.208, 16.948], [-11.224, 12.29, 20.883], [-11.205, 12.355, 18.421], [-11.305, 14.579, 22.269], [-11.105, 14.762, 17.184], [-13.255, 15.776, 20.875], [-13.262, 15.759, 18.416], [-13.279, 18.115, 22.161], [-13.18, 18.179, 17.24], [-5.104, 8.725, 20.884], [-5.046, 8.694, 18.42], [-5.11, 11.074, 22.162], [-5.199, 11.123, 17.241], [-7.205, 12.225, 21.004], [-7.271, 12.215, 18.573], [-7.185, 14.546, 22.36], [-7.197, 14.653, 17.548], [-9.221, 15.789, 21.187], [-9.244, 15.801, 18.776], [-9.231, 18.181, 22.355], [-9.14, 18.14, 17.553], [-11.235, 19.355, 21.004], [-11.208, 19.436, 18.576], [-11.265, 21.746, 22.135], [-11.101, 21.652, 16.961], [0.015, 0.022, 14.574], [-3.201, 4.51, 14.465], [-5.495, -0.482, 14.495], [-7.852, -5.502, 14.558], [-6.394, 9.046, 14.578], [-8.727, 4.021, 14.604], [-11.042, -0.994, 14.507], [-5.23, 11.54, 14.605], [-4.343, 2.007, 14.471], [-6.685, -3.022, 14.578], [-9.032, -8.039, 14.501], [-7.565, 6.493, 14.557], [-9.881, 1.489, 14.492], [-2.066, 7.035, 14.568], [-12.612, 1.252, 14.501], [-1.603, 2.268, 14.472], [-3.887, -2.772, 14.563], [-10.3, 6.276, 14.583], [-4.778, 6.752, 14.5], [-7.101, 1.726, 14.569], [-9.423, -3.267, 14.606], [-2.73, -0.234, 14.445], [-5.947, 4.228, 14.448], [-8.284, -0.762, 14.339], [-10.631, -5.769, 14.429], [-5.08, -5.286, 14.273], [-11.465, 3.761, 14.338], [-3.632, 9.305, 14.336], [-11.321, 2.179, 12.056], [-10.45, -7.374, 12.056], [-2.612, -1.844, 12.056], [-8.998, 7.206, 12.056], [-3.483, 7.709, 12.056], [-5.806, 2.681, 12.056], [-8.128, -2.346, 12.056], [-12.482, -0.335, 12.056], [-1.451, 0.67, 12.056], [-7.837, 9.72, 12.056], [-10.16, 4.692, 12.056], [-4.644, 5.195, 12.056], [-6.967, 0.168, 12.056], [-9.289, -4.86, 12.056], [-9.724, -0.084, 12.056], [-12.917, 4.441, 12.056], [-5.08, 9.972, 12.056], [-7.402, 4.944, 12.056], [-1.887, 5.447, 12.056], [-4.209, 0.419, 12.056], [-6.531, -4.609, 12.056], [-3.919, 12.486, 12.211], [-3.048, 2.933, 12.211], [-5.37, -2.095, 12.211], [-7.692, -7.123, 12.211], [-6.241, 7.458, 12.211], [-8.563, 2.43, 12.211], [-10.885, -2.598, 12.211], [-8.418, 0.838, 9.74], [-11.611, 5.363, 9.74], [-3.774, 10.893, 9.74], [-6.096, 5.866, 9.74], [-10.74, -4.19, 9.74], [-2.903, 1.341, 9.74], [-5.225, -3.687, 9.74], [-9.579, -1.676, 9.74], [-12.772, 2.849, 9.74], [-4.935, 8.38, 9.74], [-7.257, 3.352, 9.74], [-1.742, 3.855, 9.74], [-4.064, -1.173, 9.74], [-6.386, -6.201, 9.74], [-6.822, -1.424, 9.74], [-10.014, 3.1, 9.74], [-12.337, -1.927, 9.74], [-4.499, 3.603, 9.74], [-9.144, -6.452, 9.74], [-1.306, -0.922, 9.74], [-7.692, 8.128, 9.74], [-11.176, 0.587, 9.622], [-10.305, -8.966, 9.622], [-6.531, 10.642, 9.622], [-8.853, 5.614, 9.622], [-3.338, 6.117, 9.622], [-5.66, 1.089, 9.622], [-7.983, -3.938, 9.622], [-5.515, -0.503, 7.382], [-8.708, 4.022, 7.382], [-11.03, -1.006, 7.382], [-3.193, 4.525, 7.382], [-7.837, -5.53, 7.382], [0.0, 0.0, 7.382], [-6.386, 9.05, 7.382], [-6.676, -3.017, 7.382], [-9.869, 1.508, 7.382], [-2.032, 7.039, 7.382], [-4.354, 2.011, 7.382], [-8.998, -8.044, 7.382], [-5.225, 11.564, 7.382], [-7.547, 6.536, 7.382], [-3.919, -2.765, 7.382], [-7.112, 1.76, 7.382], [-9.434, -3.268, 7.382], [-1.596, 2.262, 7.382], [-10.305, 6.285, 7.382], [-12.627, 1.257, 7.382], [-4.79, 6.787, 7.382], [-8.273, -0.754, 7.121], [-11.466, 3.771, 7.121], [-3.628, 9.301, 7.121], [-5.951, 4.274, 7.121], [-10.595, -5.782, 7.121], [-2.758, -0.251, 7.121], [-5.08, -5.279, 7.121]]}}, {"contact_thickness": "5 planes", "contact_strains": [-0.0233, -0.0233], "area_A2": 185.93, "weight": 0.5, "values": {"electron_barrier_eV": 0.748, "hole_barrier_eV": 1.375, "work_function_of_slab_underside_eV": 5.15, "vacuum_level_change_on_adding_sheet_eV": -0.897, "rigid_work_of_separation_J_per_m2": 0.909, "spacing_between_outer_planes_A": 2.72}, "largest_force_eV_per_A": 0.04, "structure_from_learned_potential": {"cell_A": [[-4.064, 14.078, 0.0], [-10.16, -10.558, 0.0], [0.0, 0.0, 31.797]], "symbols": ["Ga", "Ga", "Te", "Te", "Ga", "Ga", "Te", "Te", "Ga", "Ga", "Te", "Te", "Ga", "Ga", "Te", "Te", "Ga", "Ga", "Te", "Te", "Ga", "Ga", "Te", "Te", "Ga", "Ga", "Te", "Te", "Ga", "Ga", "Te", "Te", "Ga", "Ga", "Te", "Te", "Ga", "Ga", "Te", "Te", "Ga", "Ga", "Te", "Te", "Ga", "Ga", "Te", "Te", "Ga", "Ga", "Te", "Te", "Pt", "Pt", "Pt", "Pt", "Pt", "Pt", "Pt", "Pt", "Pt", "Pt", "Pt", "Pt", "Pt", "Pt", "Pt", "Pt", "Pt", "Pt", "Pt", "Pt", "Pt", "Sn", "Sn", "Sn", "Sn", "Sn", "Sn", "Sn", "Pt", "Pt", "Pt", "Pt", "Pt", "Pt", "Pt", "Pt", "Pt", "Pt", "Pt", "Pt", "Pt", "Pt", "Pt", "Pt", "Pt", "Pt", "Pt", "Pt", "Pt", "Sn", "Sn", "Sn", "Sn", "Sn", "Sn", "Sn", "Pt", "Pt", "Pt", "Pt", "Pt", "Pt", "Pt", "Pt", "Pt", "Pt", "Pt", "Pt", "Pt", "Pt", "Pt", "Pt", "Pt", "Pt", "Pt", "Pt", "Pt", "Sn", "Sn", "Sn", "Sn", "Sn", "Sn", "Sn", "Pt", "Pt", "Pt", "Pt", "Pt", "Pt", "Pt", "Pt", "Pt", "Pt", "Pt", "Pt", "Pt", "Pt", "Pt", "Pt", "Pt", "Pt", "Pt", "Pt", "Pt", "Sn", "Sn", "Sn", "Sn", "Sn", "Sn", "Sn", "Pt", "Pt", "Pt", "Pt", "Pt", "Pt", "Pt", "Pt", "Pt", "Pt", "Pt", "Pt", "Pt", "Pt", "Pt", "Pt", "Pt", "Pt", "Pt", "Pt", "Pt", "Sn", "Sn", "Sn", "Sn", "Sn", "Sn", "Sn"], "positions_A": [[-15.168, -1.788, 23.308], [-15.146, -1.821, 20.841], [-15.16, 0.554, 24.621], [-15.219, 0.616, 19.678], [-17.238, 1.734, 23.453], [-17.26, 1.717, 21.033], [-17.24, 4.058, 24.797], [-17.26, 4.139, 19.949], [-19.275, 5.286, 23.579], [-19.302, 5.303, 21.173], [-19.287, 7.665, 24.786], [-19.175, 7.625, 19.92], [-13.131, 1.753, 23.355], [-13.118, 1.74, 20.907], [-13.098, 4.062, 24.714], [-13.333, 4.084, 19.634], [-15.181, 5.248, 23.587], [-15.188, 5.21, 21.182], [-15.136, 7.631, 24.789], [-15.204, 7.554, 19.945], [-17.201, 8.809, 23.58], [-17.171, 8.818, 21.176], [-17.208, 11.209, 24.702], [-17.125, 10.998, 19.644], [-11.164, 5.271, 23.298], [-11.204, 5.258, 20.83], [-11.059, 7.6, 24.608], [-11.195, 7.605, 19.48], [-13.125, 8.788, 23.435], [-13.096, 8.762, 21.012], [-13.14, 11.175, 24.606], [-13.169, 11.09, 19.672], [-15.19, 12.34, 23.349], [-15.192, 12.347, 20.904], [-15.181, 14.663, 24.656], [-15.184, 14.656, 19.495], [-7.061, 5.312, 23.417], [-7.052, 5.337, 20.991], [-7.075, 7.684, 24.613], [-7.009, 7.568, 19.468], [-9.09, 8.789, 23.219], [-9.087, 8.775, 20.741], [-9.143, 11.088, 24.609], [-9.046, 11.199, 19.513], [-11.108, 12.347, 23.3], [-11.096, 12.378, 20.832], [-11.181, 14.632, 24.707], [-11.044, 14.807, 19.628], [-13.164, 15.813, 23.344], [-13.179, 15.798, 20.9], [-13.183, 18.178, 24.588], [-13.112, 18.183, 19.676], [0.072, 0.054, 16.95], [-3.175, 4.508, 16.824], [-5.417, -0.504, 16.822], [-7.766, -5.523, 16.949], [-6.324, 9.042, 16.879], [-8.66, 4.04, 16.991], [-11.007, -1.008, 16.815], [-5.263, 11.59, 16.991], [-4.351, 2.026, 16.818], [-6.7, -2.97, 16.862], [-9.051, -7.966, 16.824], [-7.593, 6.588, 16.94], [-9.883, 1.521, 16.824], [-2.115, 7.065, 16.957], [-12.637, 1.234, 16.812], [-1.615, 2.249, 16.825], [-3.941, -2.837, 16.966], [-10.336, 6.235, 16.884], [-4.833, 6.694, 16.827], [-7.095, 1.668, 16.952], [-9.436, -3.322, 16.985], [-2.713, -0.253, 16.8], [-5.969, 4.23, 16.788], [-8.279, -0.776, 16.721], [-10.618, -5.751, 16.798], [-5.078, -5.278, 16.66], [-11.441, 3.769, 16.722], [-3.636, 9.314, 16.723], [-11.321, 2.179, 14.435], [-10.45, -7.374, 14.435], [-2.612, -1.844, 14.435], [-8.998, 7.206, 14.435], [-3.483, 7.709, 14.435], [-5.806, 2.681, 14.435], [-8.128, -2.346, 14.435], [-12.482, -0.335, 14.435], [-1.451, 0.67, 14.435], [-7.837, 9.72, 14.435], [-10.16, 4.692, 14.435], [-4.644, 5.195, 14.435], [-6.967, 0.168, 14.435], [-9.289, -4.86, 14.435], [-9.724, -0.084, 14.435], [-12.917, 4.441, 14.435], [-5.08, 9.972, 14.435], [-7.402, 4.944, 14.435], [-1.887, 5.447, 14.435], [-4.209, 0.419, 14.435], [-6.531, -4.609, 14.435], [-3.919, 12.486, 14.557], [-3.048, 2.933, 14.557], [-5.37, -2.095, 14.557], [-7.692, -7.123, 14.557], [-6.241, 7.458, 14.557], [-8.563, 2.43, 14.557], [-10.885, -2.598, 14.557], [-8.418, 0.838, 12.091], [-11.611, 5.363, 12.091], [-3.774, 10.893, 12.091], [-6.096, 5.866, 12.091], [-10.74, -4.19, 12.091], [-2.903, 1.341, 12.091], [-5.225, -3.687, 12.091], [-9.579, -1.676, 12.091], [-12.772, 2.849, 12.091], [-4.935, 8.38, 12.091], [-7.257, 3.352, 12.091], [-1.742, 3.855, 12.091], [-4.064, -1.173, 12.091], [-6.386, -6.201, 12.091], [-6.822, -1.424, 12.091], [-10.014, 3.1, 12.091], [-12.337, -1.927, 12.091], [-4.499, 3.603, 12.091], [-9.144, -6.452, 12.091], [-1.306, -0.922, 12.091], [-7.692, 8.128, 12.091], [-11.176, 0.587, 12.058], [-10.305, -8.966, 12.058], [-6.531, 10.642, 12.058], [-8.853, 5.614, 12.058], [-3.338, 6.117, 12.058], [-5.66, 1.089, 12.058], [-7.983, -3.938, 12.058], [-5.515, -0.503, 9.731], [-8.708, 4.022, 9.731], [-11.03, -1.006, 9.731], [-3.193, 4.525, 9.731], [-7.837, -5.53, 9.731], [0.0, 0.0, 9.731], [-6.386, 9.05, 9.731], [-6.676, -3.017, 9.731], [-9.869, 1.508, 9.731], [-2.032, 7.039, 9.731], [-4.354, 2.011, 9.731], [-8.998, -8.044, 9.731], [-5.225, 11.564, 9.731], [-7.547, 6.536, 9.731], [-3.919, -2.765, 9.731], [-7.112, 1.76, 9.731], [-9.434, -3.268, 9.731], [-1.596, 2.262, 9.731], [-10.305, 6.285, 9.731], [-12.627, 1.257, 9.731], [-4.79, 6.787, 9.731], [-8.273, -0.754, 9.715], [-11.466, 3.771, 9.715], [-3.628, 9.301, 9.715], [-5.951, 4.274, 9.715], [-10.595, -5.782, 9.715], [-2.758, -0.251, 9.715], [-5.08, -5.279, 9.715], [-2.612, -1.844, 7.42], [-5.806, 2.681, 7.42], [-8.128, -2.346, 7.42], [-10.45, -7.374, 7.42], [-8.998, 7.206, 7.42], [-11.321, 2.179, 7.42], [-3.483, 7.709, 7.42], [-7.837, 9.72, 7.42], [-6.967, 0.168, 7.42], [-9.289, -4.86, 7.42], [-1.451, 0.67, 7.42], [-10.16, 4.692, 7.42], [-12.482, -0.335, 7.42], [-4.644, 5.195, 7.42], [-5.08, 9.972, 7.42], [-4.209, 0.419, 7.42], [-6.531, -4.609, 7.42], [-12.917, 4.441, 7.42], [-7.402, 4.944, 7.42], [-9.724, -0.084, 7.42], [-1.887, 5.447, 7.42], [-5.37, -2.095, 7.0], [-8.563, 2.43, 7.0], [-10.885, -2.598, 7.0], [-3.048, 2.933, 7.0], [-7.692, -7.123, 7.0], [-3.919, 12.486, 7.0], [-6.241, 7.458, 7.0]]}, "structure_after_dft": {"cell_A": [[-4.064, 14.078, 0.0], [-10.16, -10.558, 0.0], [0.0, 0.0, 31.797]], "symbols": ["Ga", "Ga", "Te", "Te", "Ga", "Ga", "Te", "Te", "Ga", "Ga", "Te", "Te", "Ga", "Ga", "Te", "Te", "Ga", "Ga", "Te", "Te", "Ga", "Ga", "Te", "Te", "Ga", "Ga", "Te", "Te", "Ga", "Ga", "Te", "Te", "Ga", "Ga", "Te", "Te", "Ga", "Ga", "Te", "Te", "Ga", "Ga", "Te", "Te", "Ga", "Ga", "Te", "Te", "Ga", "Ga", "Te", "Te", "Pt", "Pt", "Pt", "Pt", "Pt", "Pt", "Pt", "Pt", "Pt", "Pt", "Pt", "Pt", "Pt", "Pt", "Pt", "Pt", "Pt", "Pt", "Pt", "Pt", "Pt", "Sn", "Sn", "Sn", "Sn", "Sn", "Sn", "Sn", "Pt", "Pt", "Pt", "Pt", "Pt", "Pt", "Pt", "Pt", "Pt", "Pt", "Pt", "Pt", "Pt", "Pt", "Pt", "Pt", "Pt", "Pt", "Pt", "Pt", "Pt", "Sn", "Sn", "Sn", "Sn", "Sn", "Sn", "Sn", "Pt", "Pt", "Pt", "Pt", "Pt", "Pt", "Pt", "Pt", "Pt", "Pt", "Pt", "Pt", "Pt", "Pt", "Pt", "Pt", "Pt", "Pt", "Pt", "Pt", "Pt", "Sn", "Sn", "Sn", "Sn", "Sn", "Sn", "Sn", "Pt", "Pt", "Pt", "Pt", "Pt", "Pt", "Pt", "Pt", "Pt", "Pt", "Pt", "Pt", "Pt", "Pt", "Pt", "Pt", "Pt", "Pt", "Pt", "Pt", "Pt", "Sn", "Sn", "Sn", "Sn", "Sn", "Sn", "Sn", "Pt", "Pt", "Pt", "Pt", "Pt", "Pt", "Pt", "Pt", "Pt", "Pt", "Pt", "Pt", "Pt", "Pt", "Pt", "Pt", "Pt", "Pt", "Pt", "Pt", "Pt", "Sn", "Sn", "Sn", "Sn", "Sn", "Sn", "Sn"], "positions_A": [[-15.176, -1.782, 23.285], [-15.137, -1.818, 20.82], [-15.175, 0.568, 24.56], [-15.277, 0.613, 19.643], [-17.274, 1.715, 23.404], [-17.352, 1.697, 20.976], [-17.254, 4.043, 24.748], [-17.266, 4.133, 19.944], [-19.288, 5.283, 23.567], [-19.316, 5.294, 21.152], [-19.301, 7.669, 24.746], [-19.21, 7.634, 19.927], [-13.161, 1.76, 23.274], [-13.147, 1.76, 20.816], [-13.103, 4.048, 24.663], [-13.351, 4.126, 19.58], [-15.19, 5.246, 23.575], [-15.187, 5.22, 21.161], [-15.133, 7.629, 24.749], [-15.213, 7.571, 19.942], [-17.208, 8.81, 23.572], [-17.192, 8.83, 21.158], [-17.215, 11.216, 24.662], [-17.162, 10.976, 19.586], [-11.158, 5.264, 23.284], [-11.222, 5.247, 20.82], [-11.033, 7.601, 24.549], [-11.207, 7.524, 19.349], [-13.108, 8.772, 23.402], [-13.064, 8.72, 20.972], [-13.163, 11.164, 24.558], [-13.158, 11.063, 19.642], [-15.204, 12.312, 23.275], [-15.211, 12.334, 20.818], [-15.195, 14.659, 24.536], [-15.203, 14.66, 19.419], [-7.077, 5.334, 23.394], [-7.056, 5.403, 20.963], [-7.102, 7.713, 24.549], [-6.955, 7.615, 19.343], [-9.099, 8.789, 23.11], [-9.103, 8.787, 20.586], [-9.167, 11.06, 24.548], [-9.158, 11.242, 19.357], [-11.128, 12.338, 23.284], [-11.124, 12.402, 20.819], [-11.206, 14.632, 24.661], [-11.024, 14.802, 19.572], [-13.16, 15.824, 23.271], [-13.176, 15.809, 20.813], [-13.183, 18.166, 24.552], [-13.111, 18.229, 19.643], [0.022, 0.027, 16.961], [-3.195, 4.516, 16.861], [-5.492, -0.477, 16.885], [-7.851, -5.499, 16.954], [-6.388, 9.054, 16.972], [-8.722, 4.031, 16.998], [-11.038, -0.991, 16.885], [-5.216, 11.542, 16.999], [-4.337, 2.01, 16.859], [-6.669, -3.024, 16.969], [-9.026, -8.04, 16.885], [-7.561, 6.502, 16.952], [-9.873, 1.489, 16.889], [-2.058, 7.039, 16.966], [-12.603, 1.259, 16.881], [-1.597, 2.274, 16.861], [-3.875, -2.761, 16.955], [-10.294, 6.288, 16.968], [-4.773, 6.757, 16.887], [-7.09, 1.733, 16.96], [-9.409, -3.256, 16.999], [-2.719, -0.227, 16.849], [-5.943, 4.233, 16.84], [-8.277, -0.758, 16.735], [-10.626, -5.764, 16.847], [-5.074, -5.278, 16.67], [-11.452, 3.765, 16.736], [-3.623, 9.31, 16.736], [-11.321, 2.179, 14.448], [-10.45, -7.374, 14.448], [-2.612, -1.844, 14.448], [-8.998, 7.206, 14.448], [-3.483, 7.709, 14.448], [-5.806, 2.681, 14.448], [-8.128, -2.346, 14.448], [-12.482, -0.335, 14.448], [-1.451, 0.67, 14.448], [-7.837, 9.72, 14.448], [-10.16, 4.692, 14.448], [-4.644, 5.195, 14.448], [-6.967, 0.168, 14.448], [-9.289, -4.86, 14.448], [-9.724, -0.084, 14.448], [-12.917, 4.441, 14.448], [-5.08, 9.972, 14.448], [-7.402, 4.944, 14.448], [-1.887, 5.447, 14.448], [-4.209, 0.419, 14.448], [-6.531, -4.609, 14.448], [-3.919, 12.486, 14.606], [-3.048, 2.933, 14.606], [-5.37, -2.095, 14.606], [-7.692, -7.123, 14.606], [-6.241, 7.458, 14.606], [-8.563, 2.43, 14.606], [-10.885, -2.598, 14.606], [-8.418, 0.838, 12.113], [-11.611, 5.363, 12.113], [-3.774, 10.893, 12.113], [-6.096, 5.866, 12.113], [-10.74, -4.19, 12.113], [-2.903, 1.341, 12.113], [-5.225, -3.687, 12.113], [-9.579, -1.676, 12.113], [-12.772, 2.849, 12.113], [-4.935, 8.38, 12.113], [-7.257, 3.352, 12.113], [-1.742, 3.855, 12.113], [-4.064, -1.173, 12.113], [-6.386, -6.201, 12.113], [-6.822, -1.424, 12.113], [-10.014, 3.1, 12.113], [-12.337, -1.927, 12.113], [-4.499, 3.603, 12.113], [-9.144, -6.452, 12.113], [-1.306, -0.922, 12.113], [-7.692, 8.128, 12.113], [-11.176, 0.587, 12.065], [-10.305, -8.966, 12.065], [-6.531, 10.642, 12.065], [-8.853, 5.614, 12.065], [-3.338, 6.117, 12.065], [-5.66, 1.089, 12.065], [-7.983, -3.938, 12.065], [-5.515, -0.503, 9.759], [-8.708, 4.022, 9.759], [-11.03, -1.006, 9.759], [-3.193, 4.525, 9.759], [-7.837, -5.53, 9.759], [0.0, 0.0, 9.759], [-6.386, 9.05, 9.759], [-6.676, -3.017, 9.759], [-9.869, 1.508, 9.759], [-2.032, 7.039, 9.759], [-4.354, 2.011, 9.759], [-8.998, -8.044, 9.759], [-5.225, 11.564, 9.759], [-7.547, 6.536, 9.759], [-3.919, -2.765, 9.759], [-7.112, 1.76, 9.759], [-9.434, -3.268, 9.759], [-1.596, 2.262, 9.759], [-10.305, 6.285, 9.759], [-12.627, 1.257, 9.759], [-4.79, 6.787, 9.759], [-8.273, -0.754, 9.689], [-11.466, 3.771, 9.689], [-3.628, 9.301, 9.689], [-5.951, 4.274, 9.689], [-10.595, -5.782, 9.689], [-2.758, -0.251, 9.689], [-5.08, -5.279, 9.689], [-2.612, -1.844, 7.42], [-5.806, 2.681, 7.42], [-8.128, -2.346, 7.42], [-10.45, -7.374, 7.42], [-8.998, 7.206, 7.42], [-11.321, 2.179, 7.42], [-3.483, 7.709, 7.42], [-7.837, 9.72, 7.42], [-6.967, 0.168, 7.42], [-9.289, -4.86, 7.42], [-1.451, 0.67, 7.42], [-10.16, 4.692, 7.42], [-12.482, -0.335, 7.42], [-4.644, 5.195, 7.42], [-5.08, 9.972, 7.42], [-4.209, 0.419, 7.42], [-6.531, -4.609, 7.42], [-12.917, 4.441, 7.42], [-7.402, 4.944, 7.42], [-9.724, -0.084, 7.42], [-1.887, 5.447, 7.42], [-5.37, -2.095, 7.095], [-8.563, 2.43, 7.095], [-10.885, -2.598, 7.095], [-3.048, 2.933, 7.095], [-7.692, -7.123, 7.095], [-3.919, 12.486, 7.095], [-6.241, 7.458, 7.095]]}}], "notes_on_the_results": {"notes": ["in the first cell, the atoms of the sheet's lowest plane lie from 2.44 to 3.05 Å over the contact's top plane, and the barriers are means over places that differ by up to 0.17 eV", "in the second cell, the atoms of the sheet's lowest plane lie from 2.45 to 3.05 Å over the contact's top plane, and the barriers are means over places that differ by up to 0.13 eV", "some of the sheet's atoms lie about a bond's length from the contact's, so mixed states may lie in its gap"]}, "run_times": ["starting structure from the learned potential PET-MAD, 2 runs (164 to 192 atoms): 90 to 172 s each on 16 vCPUs (AMD EPYC, Intel Xeon).", "r²SCAN+rVV10 relaxation in our DFT code, 2 runs (164 to 192 atoms): 1,995 to 4,131 s each on 60 vCPUs (AMD EPYC).", "r²SCAN+rVV10 single point in our DFT code, 2 runs (164 to 192 atoms): 257 to 577 s each on 60 vCPUs (AMD EPYC, Intel Xeon).", "r²SCAN+rVV10 single points on the whole and its two parts in our DFT code, 2 runs (164 to 192 atoms): 739 to 1,238 s each on 60 vCPUs (AMD EPYC)."]}